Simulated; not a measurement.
{"formula": "CaMg2As2", "space_group": "P-3m1", "property": "point defect", "of": {"defect": "Mg on Ca's site"}, "method": {"name": "HSE06 supercell at one k-point, with the atoms held where r²SCAN left them after a search in PBEsol, and corrected for its size", "program": "VASP 6.6.1, with our DFT code for the band gap and the permittivities, and pydefect 0.10.1 for the correction"}, "notes": ["Charges from +2 to −2 were calculated, in a supercell of 50 atoms whose images lie 10.4 Å apart. There, at one mean-value k-point, away from Γ, VASP relaxed 13 defect structures with PBEsol, and then, with r²SCAN, the best at each charge that the defect held. A relaxation stops, often at its first step in the second functional, once it is predicted to gain under 4 meV more in the first or 8 meV in the second, and that gain is counted. One that runs out of steps may have up to 50 meV left. The size correction (after Kumagai and Oba) uses a static permittivity of 13.2 to 15.6 by axis.", "VASP then ran HSE06 on one of the defect's structures and on the perfect cell, with the atoms held. Those are the states that were stable in r²SCAN or might become so, and the hybrid hasn't tested any other charge. The valence-band top is the perfect cell's highest level, moved by r²SCAN's step from its k-point to the true top, and the gap of 1.9 eV is HSE06's by our DFT code.", "An electron that might trap itself beside it wasn't sought. Only the nearest neighbours are listed, so longer bonds may be left out.", "The remaining notes are on the crystal's structure and ground state.", "The gap in r²SCAN is typically 20 to 30% too narrow, by our tests."], "structure": {"cell": {"a": 4.347, "c": 7.117}, "sites": [["Ca", "1a", 0, 0, 0], ["Mg", "2d", "1/3", "2/3", 0.3662], ["As", "2d", "1/3", "2/3", 0.7492]], "relaxed_in": "r²SCAN", "starting_structure": "a measured one from the Crystallography Open Database"}, "values": {"host_band_gap_eV": 1.91, "stable_charges": [0], "transition_levels": []}, "ground_state": {"method": "r²SCAN", "program": "our DFT code", "energy_above_hull_meV_per_atom": 0, "magnetic_order": "none"}, "notes_on_the_results": {"notes": ["The defect is neutral at every Fermi level, with no level found in the gap. No positive state was found to be stable in the gap. No negative state was found to be stable in the gap.", "Counting from the valence-band top, the study from r²SCAN's energies, in the same gap, has no level in the gap.", "At a charge of 0, it has 6 As at 3.01 to 3.04 Å and 6 Mg at 3.60 Å, where Ca had 6 As at 3.08 Å and 6 Mg at 3.62 Å."], "on_the_method": {"known_error": "This sort of defect wasn't checked systematically, but donors' levels deeper than 0.1 eV were 0.3 eV from measured ones on average, and anion vacancies' 0.5 eV."}}, "run_times": {"this_property": ["Our DFT code, r²SCAN single point (5 atoms, 108 k-points): 4 s on 4 vCPUs (AMD EPYC).", "Our DFT code, HSE06 single point with band energies (5 atoms, 108 k-points, bands at 2 k-points): 23 s on 16 vCPUs (AMD EPYC).", "Our DFT code, r²SCAN single point with band energies (5 atoms, 196 k-points, bands at 4 k-points): 5 s on 4 vCPUs (AMD EPYC).", "Our DFT code, r²SCAN DFPT Γ-point phonons, permittivity and Born charges with their ground state (5 atoms, 144 k-points, 405-point k-mesh for the density and further k-points of its own for the field's response): 19 s on 16 vCPUs (AMD EPYC).", "pydefect, finite-size charge corrections, 11 runs: 2 to 3 s each on 4 vCPUs (AMD EPYC), summing to 24 s.", "Its runs, timed or not, include those on the perfect crystal, and the semilocal search for the defect's structures."]}}